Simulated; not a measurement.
{"formula": "NdNi2B2C", "space_group": "I4/mmm", "property": "orbital make-up of the electronic states", "method": {"name": "r²SCAN, with Löwdin's projections of the states", "program": "our DFT code", "known_error": "In our tests on 61 crystals, our DFT code and VASP agreed within 0.05 eV on a centre and 1 point on a share nine times in ten, but another choice of orbitals often changes a share by 10 to 60% of itself, and typically moves a centre by 0.1 eV, or by 0.3 for an early metal's d and 0.7 for a metal's p."}, "notes": ["Our DFT code projects the states on free atoms' orbitals, made orthogonal by Löwdin's method, and our own script averages over energy, so counts and shares are approximate.", "A shell's centre is the mean energy of the middle 80% of its filled states, over all its element's atoms, and its marks are the means around their 10% and 90% points. Its count includes its share of the bonds, so a formally empty shell has one too.", "Energies are from the Fermi level, and states are counted down to −12 eV, or −17 for Nd 5d, B 2p and C 2p. A shell may have gaps between its marks, so its centre is a mean and needn't be a level. Weight in a distant band can pull a mark far out, and the centre too.", "Densities of states are of both spins, and are converged to about 5%, except beside narrow peaks and in dips. Those at the Fermi level are averaged over about 0.1 eV, so beside a steep edge they take in its tail.", "The rest of the states lies in shells that aren't named, such as most elements' outer s, or in no orbital, as between the atoms. Most metals' empty p shells aren't projected on, so their neighbours' counts and shares take in part of that weight.", "The d shell of Nd is wide enough to take in part of the neighbours' states, so its weight in the filled states and at the Fermi level can be too high.", "The remaining notes are on the crystal's structure and ground state.", "Nd is calculated as trivalent, with its 4f electrons held in the core, so their moment and levels are left out. Its PAW file is pslibrary's, regenerated with an added f projector that was set by agreement with VASP."], "values": {"filled_shells": {"Nd 5d": {"electrons_per_atom": 2.1, "centre_eV": -3.68, "lower_mark_eV": -10.4, "upper_mark_eV": -0.7}, "Ni 3d": {"electrons_per_atom": 8.8, "centre_eV": -2.38, "lower_mark_eV": -4.4, "upper_mark_eV": -1.3}, "B 2p": {"electrons_per_atom": 2.6, "centre_eV": -4.7, "lower_mark_eV": -8.4, "upper_mark_eV": -2.1}, "C 2p": {"electrons_per_atom": 3.2, "centre_eV": -4.82, "lower_mark_eV": -9.7, "upper_mark_eV": -1.4}}, "states_at_the_fermi_level_per_eV_per_atom": 0.36, "mean_states_per_eV_per_atom_in_ranges_from_the_fermi_level": {"−1.5 to 0 eV": 0.41, "−0.3 to 0 eV": 0.39, "0 to 0.3 eV": 0.37, "0 to 1.5 eV": 0.35}, "shares_at_the_fermi_level_percent": {"Ni 3d": 53, "Nd 5d": 20, "B 2p": 17, "C 2p": 3, "the rest": 7}, "states_at_the_fermi_level_per_eV_per_atom_of_its_element": {"Nd 5d": 0.43, "Ni 3d": 0.56, "B 2p": 0.18, "C 2p": 0.064}}, "structure": {"cell": {"a": 3.678, "c": 9.995}, "sites": [["Nd", "2a", 0, 0, 0], ["Ni", "4d", 0, 0.5, 0.25], ["B", "4e", 0, 0, 0.3504], ["C", "2b", 0, 0, 0.5]], "relaxed_in": "r²SCAN", "starting_structure": "a calculated one from the Materials Project"}, "ground_state": {"method": "r²SCAN", "program": "our DFT code", "energy_above_hull_meV_per_atom": 0, "magnetic_order_without_4f_moments": "none"}, "notes_on_the_results": {"notes": ["Within 1.5 eV of the Fermi level the density of states, per eV and atom and averaged over about 0.1 eV, is highest (1.56) at the lower end of that range. Within 1.5 eV of the Fermi level it is lowest (0.17) at −0.60 eV."]}, "run_times": {"this_property": ["Our DFT code, r²SCAN single point with density of states (6 atoms, 10×10×10 k-mesh, 19×19×19 k-mesh for the density of states): 9 s on 16 vCPUs (AMD EPYC)."]}}